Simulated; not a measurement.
{"formula": "Mg6SeS5", "space_group": "C2/m", "property": "point defect", "of": {"defect": "Cr on Mg's site", "site": ["Mg", "4i", 0.2568, 0, 0.7463]}, "method": {"name": "r²SCAN supercell at one k-point, searched from several starting structures in PBEsol, corrected for its size, and set against HSE06's band edges", "program": "VASP 6.6.1, with our DFT code for the band edges and the permittivity, and pydefect 0.10.1 for the correction", "known_error": "Twenty-nine levels of Ti to Cu, nearly all in tetrahedral semiconductors, were 0.2 eV from measured ones on average, but both in gaps of over 3.5 eV were 0.8 too high; formation energies were 0.5 eV off for Schottky and Frenkel pairs, nearly all in halides, and a like calculation of neutral oxygen vacancies was 0.8 eV off."}, "notes": ["Aligned by the mean electrostatic potential, HSE06's valence-band top lies 0.41 eV below r²SCAN's, and its conduction-band bottom 0.07 eV below r²SCAN's, whose gap is 3.20 eV with the supercell's settings. Unless it is said below, a deep level stays put while those edges move, so its depth changes by that edge's shift.", "The remaining notes are on the crystal's structure and ground state.", "The gap in r²SCAN is typically 20 to 30% too narrow, by our tests."], "caution": "Some of these results are doubtful; see the notes after them.", "values": {"host_band_gap_eV": 3.54, "stable_charges": [1, 0, -1], "transition_levels": [{"charges": "+1/0", "above_valence_band_eV": 1.93, "below_conduction_band_eV": 1.6}, {"charges": "0/-1", "above_valence_band_eV": 3.06, "below_conduction_band_eV": 0.48}], "formation_energy_with_fermi_level_at_valence_band_top_eV": {"+2": -1.21, "+1": -1.5, "0": 0.43, "-1": 3.49}, "formation_energy_with_fermi_level_in_mid_gap_eV": 0.27, "growth_for_these_energies": {"favours_the_defect": "most", "chemical_potentials_from_elements_at_0_K_eV": {"Cr": 0.0, "Mg": -1.5}, "in_equilibrium_with": ["the phases into which the crystal would decompose, in its place", "elemental Cr", "solid MgS from the Materials Project", "solid Cr₃Se₄ from the Materials Project"]}, "unpaired_electrons": {"+1": 3, "0": 4, "-1": 5}, "capture_of_a_carrier": {"charge_before": 0, "captures": "hole", "zero_phonon_line_eV": 1.93, "relaxation_energy_eV": 0.79, "mean_phonon_energy_meV": 33, "huang_rhys_factor": 24.0, "classical_barrier_to_nonradiative_capture_eV": 0.42, "emission_peak_if_radiative_eV": 1.15, "emission_width_at_300_K_eV": 0.51}}, "structure": {"cell": {"a": 6.43, "b": 11.138, "c": 6.428, "beta": 109.47}, "sites": [["Mg", "4i", 0.2568, 0, 0.7463], ["Mg", "8j", 0.245, 0.3293, 0.7475], ["Se", "2a", 0, 0, 0], ["S", "2d", 0, 0.5, 0.5], ["S", "4g", 0, 0.3336, 0], ["S", "4h", 0, 0.1667, 0.5]], "relaxed_in": "r²SCAN", "starting_structure": "a calculated one from the Alexandria database"}, "ground_state": {"method": "r²SCAN", "program": "our DFT code", "energy_above_hull_meV_per_atom": 9, "magnetic_order": "none"}, "notes_on_the_results": {"notes": ["Charges from +4 to −4 were calculated, in a supercell of 48 atoms whose images lie 9.8 Å apart. There, at one mean-value k-point, away from Γ, VASP relaxed 56 defect structures with PBEsol, and then, with r²SCAN, the best at each charge that the defect held. A relaxation stops, often at its first step in the second functional, once it is predicted to gain under 4 meV more in the first or 8 meV in the second, and that gain is counted. One that runs out of steps may have up to 50 meV left. The size correction (after Kumagai and Oba) uses a static permittivity of 15.3. Of two sites it is on the one that is lowest at a charge of +4, by 0.00 eV in PBEsol. Its other charges were started only there, and on another site its levels may differ.", "At a charge of +1, with three unpaired electrons and 93% of the atoms' spin on one Cr, it has 5 S at 2.49 to 2.52 Å and 1 Se at 2.58 Å, where Mg had 5 S at 2.57 to 2.63 Å and 1 Se at 2.68 Å. At a charge of 0, with four unpaired electrons and 98% of the atoms' spin on one Cr, it has 5 S at 2.50 to 2.68 Å and 1 Se at 2.61 Å, where Mg had 5 S at 2.57 to 2.63 Å and 1 Se at 2.68 Å. At a charge of −1, with five unpaired electrons and 98% of the atoms' spin on one Cr, it has 5 S at 2.61 to 2.71 Å and 1 Se at 2.80 Å, where Mg had 5 S at 2.57 to 2.63 Å and 1 Se at 2.68 Å.", "These energies put the crystal 9 meV per atom above its competing phases of other formulas, which is within the functional's error, so it is taken as level with them, which narrows the chemical potentials' range or fixes them.", "At a charge of 0 the defect can capture a hole from the valence-band top, which frees 1.93 eV. The atoms then move, by 2.0 amu^½ Å in mass-weighted distance, and give 0.79 eV to phonons, so the emission peaks at 1.15 eV. Of that relaxation, 0.28 eV is the correction for the cell's size, mostly for the ions' polarisation beyond it. The motion and its forces are only those within the cell. By the forces that set off that motion, the phonons' mean energy is 33 meV, and so the Huang–Rhys factor is 24. That makes the band 0.38 eV wide at half its height in the cold, and 0.51 eV at 300 K. The two states' parabolas cross 0.42 eV up, which is the classical barrier to capture without light. Any error in HSE06's gap passes into these energies. Stiff modes rule the phonons' mean energy, so the Huang–Rhys factor is a lower bound. This isn't the light of a transition within Cr's own d or f shells, which wasn't calculated. In our tests in GaN, this method's emission peaks were 0.15 to 0.9 eV too low.", "At a charge of +2 and 0 at least one starting structure didn't settle, or rearranged the whole cell, and is left out. Where Cr has a partly filled d or f shell, its levels are less sure, since r²SCAN misplaces such a shell.", "With the Fermi level at the valence-band top, the formation energy is 0.50 eV at a charge of +4 and 19.69 eV at −4. By these runs those charges are never stable, and in a larger cell the defect may not keep them.", "With the Fermi level less than 1.50 eV above the valence-band top, or less than 0.04 eV below the conduction-band bottom, its energy is below zero, so it would form until it had pushed the Fermi level back.", "At a charge of +2, where it isn't stable, the last carriers may be the band's own, which only so small a cell holds near the defect. Only the nearest neighbours are listed, so longer bonds may be left out. HSE06 often makes so wide a gap too narrow, by a few tenths of an eV or, in the widest, by over 2 eV, so levels may lie further from one edge or both than is given, and one just inside the true gap may be missed. The edges' error also passes into the formation energies of charged states, and of those with a shallow or localised carrier."]}, "run_times": {"this_property": ["Our DFT code, r²SCAN single point (12 atoms, 36 k-points): 8 s on 4 vCPUs (AMD EPYC).", "Our DFT code, HSE06 single point with band energies (12 atoms, 3×3×3 k-mesh, bands at 3 k-points): 40 s on 16 vCPUs (AMD EPYC).", "Our DFT code, r²SCAN single point with band energies (12 atoms, 100 k-points, bands at 4 k-points): 9 s on 4 vCPUs (AMD EPYC).", "Our DFT code, r²SCAN DFPT Γ-point phonons, permittivity and Born charges with their ground state (12 atoms, 36 k-points, further k-points of its own for the field's response): 37 s on 16 vCPUs (AMD EPYC).", "pydefect, finite-size charge corrections, 51 runs: 1 to 4 s each on 4 vCPUs (AMD EPYC), summing to 2.3 min.", "Its runs, timed or not, include those on the perfect crystal, and any on an element, but not those behind its hull of competing phases."]}}